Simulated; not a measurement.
{"material": "amorphous SiO₂/largely crystalline HfO₂ with an oxide layer of 50% Be and 50% Cs", "family": "dipole layers between amorphous silica and largely crystalline hafnia", "design": {"dopant": "Cs", "codopant": "Be", "share": 50}, "added_cations_1e14_per_cm2": {"Be": 3.63, "Cs": 3.63}, "method": "Learned potentials made this structure. NEP89 quenched the two films, and PET-MAD relaxed them, and then, with every mass set to 25 u, melted the middle of the stack at 5000 K, held it at 3200 K for 4.5 ps, cooled it to 1400 K in 9 ps and then to 100 K, and relaxed it. r²SCAN at 500 eV (PAW, Γ point, dipole correction) then relaxed it for up to 12 steps, towards 0.12 eV/Å. Atoms tagged 0 stayed where the potentials put them, and those tagged 2 moved as one body. The undoped stacks' and crystalline oxides' values were calculated beforehand in the DFT code, with the same PAW files. A threshold shift is the vacuum step of a blank, which is the same stack with a layer of HfO₂, less this stack's.", "check_against_measurements": "This method missed its check: for six elements, differences between mean shifts were 0.32 V off, where 0.25 was allowed and predicting no change gives 0.44. That supports a large change's direction, and not its size. The other quantities are unchecked. No measured shift was compared for Be. No measured shift was compared for Cs.", "limits": "There is no silicon channel, gate metal or fixed charge, and the layer was put at the interface by hand. The potentials have no explicit long-range electrostatics. PET-MAD's energies favour large dipoles more than r²SCAN's do, so it probably exaggerates differences between layers. The slab's free faces can set its gap. The melt's height is fixed by an assumed volume for each oxide, which the added thickness mostly repeats.", "note": "This is one small glass. Its step scatters from glass to glass by 0.6 to 1.2 V, depending on the layer, so only the mean of many is a prediction. A state's shares are as the DFT code divides it among the atoms, and another division would give other shares.", "zero_of_the_shifts": "The blank only adds HfO₂ to HfO₂, which should shift nothing, yet its vacuum step lies 0.26 ± 0.05 V from that of the stack with no layer, for an unknown cause. So the zero of these shifts is unsure by about that much, and those from the blank were mostly more negative than the measured ones.", "threshold_shift_of_all_cells_V": {"mean": -1.373, "standard_error": 0.101, "cells": 124, "mean_from_the_stack_with_no_layer": -1.105}, "r2SCAN": {"vacuum_step_hafnia_less_silica_eV": 1.275, "slab_gap_eV": 2.948, "highest_filled_state_shares": {"O": 0.95, "Si": 0.0, "Hf": 0.04, "Be": 0.0, "Cs": 0.0}, "lowest_empty_state_shares": {"O": 0.69, "Si": 0.28, "Hf": 0.0, "Be": 0.0, "Cs": 0.02}, "threshold_shift_V": -2.071, "largest_force_left_eV_per_angstrom": 0.096, "dopants": {"Be": {"effective_coordination_number": 2.96, "oxygen_bond_angstrom": 1.55, "share_of_its_oxygens_on_Si": 0.4, "share_of_its_oxygens_on_Hf": 0.6}, "Cs": {"effective_coordination_number": 6.54, "oxygen_bond_angstrom": 3.093, "share_of_its_oxygens_on_Si": 0.52, "share_of_its_oxygens_on_Hf": 0.48}}, "Si_O_Si_bridges": 46, "oxygens_on_one_Si": 4, "O_O_bonds": 0}, "structure_from_the_learned_potentials": {"cell_angstrom": [10.5, 10.5, 29.0], "elements": "O Si O O Si O O O Si O O O Si Si O O Si O O Si Si Si O O O O O O O Si Si O O Si O Si Si O Si O O O O O O O Si O O Si O Si O Si O Si O O O Si O O O Si O O Si Si O O O O O O Hf O O Hf O Hf O Hf O O Hf O O O O O O Hf O O Hf Hf O O Hf O Hf O O O O O O Hf Hf Hf O Hf O Hf Hf O Hf O O O O Hf O O O Hf Hf O O Hf O O O Hf O O Hf O O O Hf O O O Be Cs Cs Cs Cs O O Be O Be O O Be O", "tags": "11101001111001111000000001101101110011010000100011111010011010010000101122212222121121212211212111112211211111222112112211221221122212111222122111111111111111", "positions_angstrom": [[0.362, 8.868, 12.76], [9.742, 9.811, 12.153], [5.993, 6.196, 9.282], [5.727, 4.44, 7.495], [2.925, 7.813, 11.438], [9.86, 3.636, 6.095], [4.069, 10.345, 7.834], [7.712, 7.885, 10.76], [0.81, 1.696, 11.949], [6.92, 3.949, 9.943], [6.323, 9.912, 11.292], [3.89, 1.062, 5.491], [5.192, 7.603, 6.279], [6.065, 0.974, 11.079], [0.804, 5.018, 10.291], [3.23, 5.685, 9.215], [1.664, 6.123, 9.438], [2.062, 2.992, 5.844], [9.553, 6.292, 6.253], [6.739, 4.906, 8.652], [4.602, 10.347, 6.288], [10.162, 10.208, 6.721], [0.714, 2.523, 8.031], [4.682, 3.587, 5.407], [3.867, 2.398, 7.75], [6.446, 7.841, 13.208], [2.226, 1.149, 12.492], [0.279, 1.008, 5.924], [8.927, 2.282, 9.441], [8.549, 8.689, 9.585], [3.622, 2.554, 6.13], [1.725, 7.478, 10.372], [4.742, 1.176, 12.039], [7.135, 8.724, 12.076], [6.201, 0.14, 6.456], [4.479, 6.776, 9.123], [1.655, 6.179, 13.849], [0.739, 1.524, 10.359], [4.22, 1.172, 8.776], [3.205, 0.837, 10.005], [7.399, 4.626, 5.519], [4.439, 8.884, 5.581], [8.222, 4.952, 7.966], [5.248, 6.187, 5.485], [5.659, 1.336, 9.534], [1.017, 6.368, 7.961], [5.783, 4.693, 5.902], [9.318, 7.638, 8.589], [0.392, 5.64, 12.883], [0.142, 4.563, 11.704], [3.149, 9.361, 11.857], [3.343, 0.438, 11.572], [10.054, 0.887, 12.521], [8.778, 4.847, 6.42], [8.319, 9.513, 12.847], [7.301, 9.563, 6.959], [8.658, 9.953, 6.18], [0.829, 3.248, 12.351], [2.199, 5.045, 14.894], [10.303, 7.266, 7.345], [7.277, 1.986, 11.506], [10.142, 0.188, 8.275], [4.367, 7.405, 7.65], [8.112, 3.063, 10.585], [7.586, 9.566, 8.561], [0.325, 8.695, 6.691], [10.347, 1.604, 9.042], [0.586, 2.57, 6.416], [9.073, 4.076, 11.455], [6.732, 8.081, 6.556], [9.518, 9.632, 10.524], [4.297, 7.571, 10.537], [8.732, 9.642, 21.578], [5.232, 6.919, 21.778], [1.733, 8.393, 23.164], [6.798, 8.339, 18.896], [3.474, 1.997, 23.587], [10.479, 0.556, 22.057], [5.225, 4.389, 21.581], [10.479, 5.805, 22.064], [5.631, 5.727, 17.847], [5.234, 8.392, 23.168], [2.456, 3.399, 17.304], [0.123, 1.479, 16.378], [6.98, 0.555, 22.065], [3.501, 5.527, 19.907], [6.978, 1.994, 23.592], [6.906, 3.073, 19.831], [10.482, 9.688, 23.531], [1.73, 6.918, 21.776], [10.246, 0.327, 19.916], [8.664, 4.34, 19.456], [1.729, 1.669, 21.772], [1.483, 5.641, 17.596], [8.726, 3.141, 23.168], [1.793, 9.474, 19.479], [3.489, 8.41, 19.233], [5.241, 0.312, 18.033], [6.867, 1.651, 18.456], [6.924, 6.193, 15.396], [1.726, 3.14, 23.165], [6.985, 9.688, 23.541], [8.848, 5.693, 17.834], [8.506, 0.321, 17.96], [3.482, 7.249, 23.587], [8.5, 2.881, 17.931], [3.491, 0.355, 19.927], [5.265, 4.436, 19.356], [10.134, 1.625, 18.299], [3.565, 1.639, 18.122], [10.478, 1.994, 23.588], [3.48, 5.805, 22.062], [8.731, 6.919, 21.777], [1.247, 10.368, 16.384], [1.93, 4.329, 19.312], [8.729, 1.672, 21.775], [0.059, 6.96, 18.278], [0.13, 3.221, 19.376], [3.484, 9.691, 23.539], [10.483, 7.246, 23.592], [0.001, 8.308, 19.776], [8.655, 9.399, 19.408], [5.237, 9.639, 21.582], [5.23, 1.668, 21.778], [7.063, 5.558, 19.971], [8.733, 8.392, 23.165], [6.979, 5.804, 22.066], [1.3, 8.676, 17.594], [1.602, 0.678, 18.288], [3.479, 0.555, 22.062], [6.97, 4.437, 23.542], [1.736, 9.64, 21.578], [9.069, 8.224, 17.625], [5.226, 3.143, 23.167], [6.983, 0.247, 19.994], [10.497, 5.655, 19.89], [5.161, 9.427, 19.503], [8.72, 4.391, 21.584], [6.984, 7.245, 23.593], [1.726, 4.39, 21.582], [7.21, 6.833, 17.321], [10.472, 4.437, 23.538], [3.475, 4.44, 23.539], [3.452, 3.017, 19.612], [0.27, 8.529, 14.254], [3.813, 7.601, 16.371], [5.665, 5.279, 12.477], [9.177, 3.897, 15.258], [4.094, 2.655, 14.719], [10.141, 9.38, 15.373], [5.295, 2.837, 17.81], [6.982, 7.563, 14.709], [3.061, 0.529, 16.17], [2.047, 4.664, 16.502], [2.802, 6.768, 12.718], [7.427, 8.526, 15.826], [8.852, 8.968, 16.209], [1.151, 7.392, 14.741]]}, "structure_after_r2SCAN": {"cell_angstrom": [10.5, 10.5, 29.0], "elements": "O Si O O Si O O O Si O O O Si Si O O Si O O Si Si Si O O O O O O O Si Si O O Si O Si Si O Si O O O O O O O Si O O Si O Si O Si O Si O O O Si O O O Si O O Si Si O O O O O O Hf O O Hf O Hf O Hf O O Hf O O O O O O Hf O O Hf Hf O O Hf O Hf O O O O O O Hf Hf Hf O Hf O Hf Hf O Hf O O O O Hf O O O Hf Hf O O Hf O O O Hf O O Hf O O O Hf O O O Be Cs Cs Cs Cs O O Be O Be O O Be O", "tags": "11101001111001111000000001101101110011010000100011111010011010010000101122212222121121212211212111112211211111222112112211221221122212111222122111111111111111", "positions_angstrom": [[0.371, 8.926, 12.621], [9.712, 9.87, 12.107], [5.997, 6.202, 9.267], [5.727, 4.44, 7.495], [2.903, 7.887, 11.364], [9.86, 3.636, 6.095], [4.069, 10.345, 7.834], [7.707, 7.884, 10.726], [0.788, 1.742, 11.942], [6.899, 3.931, 9.915], [6.336, 9.956, 11.12], [3.89, 1.062, 5.491], [5.192, 7.603, 6.279], [6.06, 1.017, 11.034], [0.822, 4.991, 10.196], [3.248, 5.676, 9.205], [1.685, 6.127, 9.416], [2.062, 2.992, 5.844], [9.553, 6.292, 6.253], [6.739, 4.906, 8.652], [4.602, 10.347, 6.288], [10.162, 10.208, 6.721], [0.714, 2.523, 8.031], [4.682, 3.587, 5.407], [3.867, 2.398, 7.75], [6.266, 8.007, 13.076], [2.209, 1.202, 12.467], [0.279, 1.008, 5.924], [8.911, 2.269, 9.401], [8.551, 8.698, 9.576], [3.622, 2.554, 6.13], [1.726, 7.514, 10.283], [4.748, 1.192, 12.0], [7.085, 8.79, 11.977], [6.201, 0.14, 6.456], [4.479, 6.776, 9.123], [1.553, 6.281, 13.684], [0.736, 1.538, 10.35], [4.22, 1.172, 8.776], [3.192, 0.892, 9.987], [7.399, 4.626, 5.519], [4.439, 8.884, 5.581], [8.222, 4.952, 7.966], [5.248, 6.187, 5.485], [5.658, 1.396, 9.492], [1.017, 6.368, 7.961], [5.783, 4.693, 5.902], [9.318, 7.638, 8.589], [0.321, 5.756, 12.678], [0.125, 4.589, 11.603], [3.135, 9.422, 11.793], [3.33, 0.496, 11.557], [10.012, 0.947, 12.483], [8.778, 4.847, 6.42], [8.281, 9.538, 12.763], [7.301, 9.563, 6.959], [8.658, 9.953, 6.18], [0.816, 3.305, 12.289], [2.168, 5.122, 14.609], [10.303, 7.266, 7.345], [7.276, 2.005, 11.49], [10.142, 0.188, 8.275], [4.367, 7.405, 7.65], [8.103, 3.058, 10.548], [7.586, 9.566, 8.561], [0.325, 8.695, 6.691], [10.347, 1.604, 9.042], [0.586, 2.57, 6.416], [9.062, 4.101, 11.36], [6.732, 8.081, 6.556], [9.482, 9.69, 10.477], [4.287, 7.622, 10.49], [8.725, 9.989, 21.106], [5.225, 7.266, 21.305], [1.726, 8.74, 22.691], [6.779, 8.641, 18.532], [3.467, 2.344, 23.115], [10.472, 0.904, 21.585], [5.218, 4.737, 21.108], [10.472, 6.153, 21.592], [5.511, 6.034, 17.41], [5.228, 8.74, 22.695], [2.399, 3.579, 16.941], [0.126, 1.778, 15.88], [6.973, 0.902, 21.592], [3.48, 5.838, 19.446], [6.971, 2.342, 23.12], [6.906, 3.396, 19.361], [10.475, 10.035, 23.058], [1.723, 7.266, 21.303], [10.231, 0.644, 19.428], [8.686, 4.618, 19.0], [1.722, 2.016, 21.299], [1.489, 5.874, 17.206], [8.719, 3.489, 22.696], [1.793, 9.75, 19.022], [3.5, 8.728, 18.772], [5.225, 0.624, 17.566], [6.858, 1.96, 18.0], [7.001, 6.373, 15.123], [1.72, 3.488, 22.692], [6.978, 10.036, 23.068], [8.898, 5.935, 17.389], [8.507, 0.573, 17.454], [3.475, 7.596, 23.115], [8.491, 3.155, 17.464], [3.47, 0.673, 19.465], [5.23, 4.727, 18.909], [10.129, 1.92, 17.805], [3.54, 1.933, 17.75], [10.472, 2.341, 23.116], [3.473, 6.153, 21.59], [8.724, 7.266, 21.304], [1.221, 10.642, 15.933], [1.909, 4.627, 18.924], [8.722, 2.019, 21.303], [0.079, 7.247, 17.837], [0.105, 3.504, 18.911], [3.477, 10.038, 23.066], [10.476, 7.594, 23.119], [0.031, 8.602, 19.349], [8.671, 9.711, 18.986], [5.23, 9.987, 21.11], [5.223, 2.015, 21.306], [7.094, 5.916, 19.411], [8.726, 8.74, 22.693], [6.972, 6.151, 21.593], [1.297, 8.931, 17.145], [1.595, 0.94, 17.804], [3.472, 0.902, 21.589], [6.963, 4.784, 23.069], [1.729, 9.987, 21.105], [9.033, 8.469, 17.293], [5.219, 3.49, 22.694], [6.987, 0.58, 19.518], [10.508, 5.952, 19.445], [5.163, 9.749, 19.05], [8.714, 4.739, 21.111], [6.977, 7.592, 23.12], [1.72, 4.737, 21.109], [7.19, 7.057, 17.096], [10.465, 4.784, 23.066], [3.468, 4.787, 23.066], [3.482, 3.322, 19.205], [0.165, 8.598, 14.119], [3.818, 7.929, 15.928], [5.81, 5.382, 12.508], [9.089, 4.212, 14.903], [4.175, 2.878, 14.502], [10.017, 9.588, 15.062], [5.276, 3.142, 17.359], [6.91, 7.761, 14.533], [3.028, 0.703, 15.637], [2.013, 4.84, 16.171], [2.745, 6.885, 12.641], [7.292, 8.776, 15.596], [8.723, 9.275, 15.946], [0.928, 7.397, 14.62]]}, "run_times": ["melt and quench of 2 cells with the learned potential PET-MAD, 64 runs (158 atoms): 2,095 to 4,221 s each on 4 vCPUs (AMD EPYC, Intel Xeon).", "r²SCAN relaxation, 125 runs (158 atoms): 93 to 1,151 s each on 16 vCPUs (AMD EPYC, Intel Xeon).", "HSE06 single point, 4 runs (158 atoms): 336 to 896 s each on 16 vCPUs (AMD EPYC, Intel Xeon)."]}